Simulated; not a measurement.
{"formula": "NbFe3Ni12", "space_group": "P4/mmm", "property": "Bader charges", "method": {"name": "r²SCAN, with Bader's analysis of the density", "program": "our DFT code", "known_error": "In our tests on over 100 crystals, our DFT code's and VASP's mean charges of an element differed by 0.01 e in the median, and by about 0.3 e at most, in perchlorates, where our DFT code's match a calculation with all the electrons."}, "notes": ["Sites are numbered by element in the order of the structure's list, and are given only where an element's atoms differ by 0.05 e or more.", "A Bader charge is not an oxidation state: in a salt it's usually smaller, and in an alloy it also counts how the atoms share the space.", "Our own script averages the atoms' charges, and gives any maximum of the density on a bond between two like atoms of a non-metal or metalloid to those atoms.", "Electrons between the atoms, as in an electride, count as an atom's unless the density has a maximum there.", "The remaining notes are on the crystal's structure and ground state.", "r²SCAN puts the magnetic metals Cr, Fe and Co too low in energy beside many of their compounds, so one that has been made can seem unstable, most of all where that element is among its competing phases.", "r²SCAN can give a metal moments that are too large, or that the real one lacks, and can choose the wrong order."], "caution": "The crystal's structure or ground state is in some doubt; see the notes after the results.", "values": {"mean_charges_e": {"Nb": 1.27, "Fe": 0.53, "Ni": -0.24}, "charges_of_unlike_sites_e": {"Ni1": -0.45, "Ni2": -0.17, "Ni3": -0.17, "Ni4": -0.3, "Ni5": -0.18}, "mean_basin_volumes_Å3": {"Nb": 11.9, "Fe": 10.2, "Ni": 11.3}}, "structure": {"cell": {"a": 3.553, "c": 14.15}, "sites": [["Nb", "1a", 0, 0, 0], ["Fe", "1b", 0, 0, 0.5], ["Fe", "2g", 0, 0, 0.2565], ["Ni", "1c", 0.5, 0.5, 0], ["Ni", "1d", 0.5, 0.5, 0.5], ["Ni", "2h", 0.5, 0.5, 0.2537], ["Ni", "4i", 0, 0.5, 0.1308], ["Ni", "4i", 0, 0.5, 0.3772]], "relaxed_in": "r²SCAN", "starting_structure": "a calculated one from the Alexandria database"}, "ground_state": {"method": "r²SCAN", "program": "our DFT code", "energy_above_hull_meV_per_atom": 23, "magnetic_order": "antiferromagnetic", "kind_of_order_is_decided_in_this_method": false}, "notes_on_the_results": {"notes": ["The remaining notes are on the crystal's structure and ground state.", "The magnetic order is undecided, since the lowest states are too close to rank with confidence."]}, "run_times": {"this_property": ["Our DFT code, r²SCAN single point with Bader charges (32 atoms, 676 k-points, spin-polarised): 3.0 min on 16 vCPUs (AMD EPYC)."]}}